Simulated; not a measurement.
{"material": "amorphous Si₅₂B₂₉P₁₉ oxide", "family": "silicate glasses and oxynitrides", "design": {"base": "Si", "second": "B", "second_percent": 29, "third": "P", "third_percent": 19, "fourth": null, "fourth_percent": 0, "nitrogen": 0}, "nominal_atomic_percent": {"B": 9.83, "O": 66.1, "P": 6.44, "Si": 17.63}, "method": "One cell of this glass, which learned potentials quenched from the melt and DFT then relaxed. One cell's values scatter about the glass's. Springs kept the hot anions from pairing. So fast a quench leaves more disorder than a real glass has, and the composition may really crystallise or unmix. VASP then calculated the cells in r²SCAN+rVV10 at one k-point, without spin. A learned potential proposes how the ions follow a strain or a field, and directions in which it slides are pinned. That can leave one cell's modulus a fifth too high. The moduli are Voigt's averages, an upper bound. Neighbours are counted within 1.32 times the cation's usual distance to its three nearest anions, and their means are over the cations. The mean bond length averages each kind of bond's median. The formation energy is from the elements' crystals and molecules, with no correction. The electrons' responses are plain r²SCAN's. The spectrum is of independent electrons on a finer mesh, with the empty bands raised by HSE06's shift. Tauc's line is fitted where α is 30,000 to 200,000 per cm, and no gap is given where it ends well below the cells' lowest transitions. The index is at 633 nm, from ε∞ in a finite field, with that spectrum's dispersion.", "check_against_measurements": {"summary": "Against measurements on dense films and bulk glasses of oxides and oxynitrides, this method's mean error, and its root-mean-square error in a change, were: density 1% low and 5% (45 cases); Young's modulus 18% low and 21% (29 cases); index 1% high and 3% (34 cases); dielectric constant κ 3% low and 37% (76 cases); Tauc gap 13% low and 23% (31 cases, and 1 with no value). Over amorphous materials of all sorts, they were 1% high and 2% for 50 bond lengths, and 1% high and 13% for 53 coordination numbers. No formation energy or thermal conductivity was compared.", "properties": {"density": {"bar": "met", "least_change_taken_as_resolved": "12%"}, "Young's modulus": {"bar": "missed, with an error in a change of 21% (23% among films), against a bar of 11% and 64% for predicting no change", "least_change_taken_as_resolved": "26%"}, "refractive index": {"bar": "missed, with an error in a change of 4.1% among films, against a bar of 3.5% and 19% for predicting no change", "least_change_taken_as_resolved": "7%"}, "dielectric constant κ": {"bar": "missed, with an error in a change of 37% (45% among films), against a bar of 15% and 90% for predicting no change", "least_change_taken_as_resolved": "45%"}, "Tauc gap": {"bar": "missed, with an error in a change of 23%, against a bar of 9% and 39% for predicting no change", "least_change_taken_as_resolved": "26%"}, "mean bond length": {"bar": "missed, with an error in a change of 2.7% among films, against a bar of 2% and 22% for predicting no change", "least_change_taken_as_resolved": "4%"}, "mean coordination number": {"bar": "missed, with an error in a change of 13% (15% among films), against a bar of 10% and 69% for predicting no change", "least_change_taken_as_resolved": "17%"}}}, "atoms_in_the_cell": {"B": 10, "O": 64, "P": 6, "Si": 17}, "density_g_per_cm3": 2.358, "youngs_modulus_gpa": 55.829, "mean_coordination": 3.727, "mean_bond_length_angstrom": 1.547, "formation_energy_ev_per_atom": -2.71, "static_dielectric_constant": 4.12, "refractive_index": 1.509, "tauc_gap_ev": 7.623, "bulk_modulus_gpa": 35.944, "shear_modulus_gpa": 22.491, "electronic_dielectric_constant": 2.251, "hse06_gap_between_levels_at_gamma_ev": 7.033, "failures": [], "structure_from_the_learned_potential": {"cubic_cell_side_angstrom": 10.825, "positions_angstrom": {"B": [[6.902, 3.231, 6.63], [8.341, 0.583, 8.294], [0.362, 3.49, 2.373], [4.578, 8.816, 2.018], [9.774, 3.092, 10.408], [2.014, 2.417, 6.54], [5.836, 0.262, 8.374], [3.846, 5.199, 1.706], [1.551, 5.118, 0.742], [7.163, 1.48, 0.872]], "O": [[5.791, 8.984, 10.124], [6.074, 10.764, 3.847], [10.715, 2.197, 2.445], [9.753, 3.574, 9.119], [9.076, 1.13, 7.305], [10.518, 4.91, 5.932], [3.372, 2.164, 10.718], [10.711, 7.571, 6.088], [10.494, 9.035, 4.039], [0.314, 10.036, 7.901], [1.268, 7.016, 3.996], [7.032, 8.644, 5.047], [4.003, 9.436, 3.086], [1.565, 3.199, 5.554], [7.837, 8.297, 8.637], [2.597, 5.603, 1.636], [10.232, 1.839, 10.72], [4.357, 4.2, 0.841], [1.973, 0.765, 9.123], [5.525, 7.213, 8.101], [6.4, 0.367, 0.602], [0.873, 3.967, 1.231], [6.916, 5.258, 1.295], [9.092, 3.813, 0.567], [2.3, 4.494, 10.284], [7.233, 2.255, 5.756], [3.731, 7.861, 6.269], [2.811, 10.11, 7.428], [3.798, 8.149, 1.11], [7.901, 3.951, 7.223], [8.444, 6.468, 5.475], [1.361, 1.216, 6.761], [3.108, 8.187, 9.469], [10.363, 10.573, 1.741], [8.137, 9.117, 0.319], [10.195, 8.171, 9.916], [4.108, 10.344, 5.311], [9.853, 2.453, 5.176], [4.792, 5.726, 2.562], [6.534, 4.071, 3.53], [6.999, 0.969, 8.437], [8.299, 1.34, 1.611], [6.934, 6.602, 3.335], [3.068, 2.787, 7.323], [4.463, 3.837, 9.218], [5.588, 3.427, 6.903], [3.361, 10.331, 0.088], [5.8, 6.384, 5.661], [3.908, 1.15, 3.349], [3.862, 5.378, 7.144], [7.51, 4.838, 9.646], [0.291, 4.208, 3.525], [8.442, 0.148, 4.983], [5.915, 8.902, 1.848], [8.896, 10.577, 9.209], [6.755, 2.696, 0.363], [5.819, 9.857, 7.747], [4.703, 0.794, 8.934], [8.266, 9.48, 2.906], [1.487, 8.751, 0.519], [1.676, 9.161, 5.325], [9.347, 5.972, 7.919], [0.719, 6.163, 0.244], [10.175, 7.939, 1.706]], "P": [[2.933, 8.787, 10.785], [1.49, 0.048, 7.813], [6.311, 5.282, 2.752], [3.553, 3.68, 10.45], [0.666, 8.076, 4.789], [4.506, 10.751, 3.851]], "Si": [[8.647, 4.618, 8.489], [9.833, 9.263, 2.547], [4.708, 6.71, 6.806], [7.46, 9.967, 4.213], [7.53, 4.137, 0.29], [9.767, 6.246, 6.365], [8.686, 1.534, 5.779], [7.067, 7.031, 4.912], [4.23, 3.875, 7.577], [6.619, 9.578, 0.56], [6.23, 8.542, 8.63], [0.238, 7.667, 0.377], [0.1, 3.659, 5.021], [3.411, 0.758, 9.877], [9.915, 1.274, 1.414], [8.863, 9.027, 9.674], [3.107, 9.3, 6.061]]}}, "structure_relaxed_by_dft": {"cubic_cell_side_angstrom": 10.812, "positions_angstrom": {"B": [[6.893, 3.232, 6.618], [8.331, 0.593, 8.288], [0.358, 3.484, 2.361], [4.574, 8.796, 2.011], [9.769, 3.078, 10.396], [2.005, 2.416, 6.52], [5.822, 0.274, 8.366], [3.845, 5.22, 1.685], [1.544, 5.106, 0.72], [7.156, 1.472, 0.893]], "O": [[5.786, 8.986, 10.113], [6.068, 10.735, 3.827], [10.725, 2.178, 2.44], [9.74, 3.562, 9.107], [9.069, 1.132, 7.295], [10.508, 4.912, 5.927], [3.369, 2.167, 10.723], [10.699, 7.576, 6.091], [10.485, 8.996, 4.032], [0.319, 10.025, 7.908], [1.299, 6.998, 4.039], [7.02, 8.634, 5.053], [3.995, 9.444, 3.063], [1.561, 3.197, 5.526], [7.821, 8.286, 8.621], [2.588, 5.608, 1.61], [10.22, 1.82, 10.705], [4.364, 4.213, 0.825], [1.964, 0.781, 9.115], [5.505, 7.205, 8.099], [6.391, 0.357, 0.631], [0.872, 3.956, 1.216], [6.924, 5.25, 1.314], [9.093, 3.803, 0.575], [2.303, 4.472, 10.251], [7.225, 2.249, 5.75], [3.718, 7.863, 6.267], [2.808, 10.126, 7.417], [3.794, 8.134, 1.095], [7.891, 3.955, 7.213], [8.433, 6.461, 5.487], [1.342, 1.221, 6.758], [3.104, 8.18, 9.451], [10.359, 10.538, 1.739], [8.136, 9.099, 0.321], [10.183, 8.16, 9.892], [4.11, 10.328, 5.289], [9.838, 2.459, 5.163], [4.794, 5.754, 2.536], [6.481, 4.071, 3.536], [6.989, 0.977, 8.433], [8.301, 1.325, 1.624], [6.934, 6.587, 3.345], [3.065, 2.776, 7.3], [4.462, 3.813, 9.198], [5.582, 3.442, 6.886], [3.347, 10.312, 0.092], [5.783, 6.375, 5.663], [3.921, 1.165, 3.344], [3.835, 5.374, 7.142], [7.504, 4.832, 9.644], [0.257, 4.216, 3.505], [8.439, 0.145, 4.969], [5.915, 8.86, 1.849], [8.877, 10.568, 9.205], [6.754, 2.691, 0.383], [5.806, 9.853, 7.733], [4.69, 0.801, 8.932], [8.259, 9.447, 2.904], [1.484, 8.724, 0.51], [1.666, 9.169, 5.323], [9.346, 5.971, 7.926], [0.708, 6.14, 0.206], [10.167, 7.902, 1.699]], "P": [[2.929, 8.772, 10.769], [1.482, 0.062, 7.809], [6.296, 5.284, 2.755], [3.562, 3.675, 10.434], [0.675, 8.067, 4.799], [4.505, 10.746, 3.835]], "Si": [[8.637, 4.613, 8.48], [9.824, 9.228, 2.541], [4.685, 6.703, 6.803], [7.453, 9.949, 4.208], [7.529, 4.131, 0.301], [9.76, 6.247, 6.371], [8.681, 1.531, 5.768], [7.055, 7.021, 4.921], [4.22, 3.868, 7.558], [6.617, 9.556, 0.57], [6.212, 8.538, 8.617], [0.235, 7.644, 0.36], [0.096, 3.666, 5.004], [3.401, 0.762, 9.877], [9.915, 1.255, 1.416], [8.851, 9.017, 9.656], [3.101, 9.305, 6.055]]}}, "run_times": ["melt and quench on the learned potential PET-MAD-S 1.6, 6 runs (97 to 100 atoms): 4,213 to 5,245 s each on 4 vCPUs (AMD EPYC).", "r²SCAN+rVV10 relaxation in VASP, 6 runs (97 to 100 atoms): 177 to 866 s each on 16 vCPUs (AMD EPYC, Intel Xeon).", "r²SCAN response to a field in VASP, 4 runs (97 to 100 atoms): 614 to 1,838 s each on 16 vCPUs (AMD EPYC, Intel Xeon).", "r²SCAN response to a field in VASP (again, by damped steps, as the Born charges had missed their sum rule), 3 runs (97 to 100 atoms): 1,169 to 1,721 s each on 16 vCPUs (AMD EPYC, Intel Xeon).", "r²SCAN+rVV10 force constants in VASP, 4 runs (97 to 100 atoms): 558 to 692 s each on 16 vCPUs (AMD EPYC, Intel Xeon).", "r²SCAN+rVV10 elastic constants in VASP, 6 runs (97 to 100 atoms): 567 to 1,088 s each on 16 vCPUs (AMD EPYC, Intel Xeon).", "HSE06 levels in VASP, 4 runs (97 to 100 atoms): 81 to 156 s each on 16 vCPUs (AMD EPYC, Intel Xeon).", "r²SCAN optical spectrum in VASP, 4 runs (97 to 100 atoms): 482 to 567 s each on 16 vCPUs (AMD EPYC, Intel Xeon)."]}